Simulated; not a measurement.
{"material": "amorphous Hf₃₈Zr₃₆Ta₂₆ oxide", "family": "amorphous high-κ oxides", "design": {"base": "Zr", "second": "Ta", "second_percent": 26, "third": "Hf", "third_percent": 38, "fourth": null, "fourth_percent": 0, "nitrogen": 0}, "nominal_atomic_percent": {"Hf": 12.14, "O": 68.05, "Ta": 8.31, "Zr": 11.5}, "method": "One cell of this glass, which learned potentials quenched from the melt and DFT then relaxed. One cell's values scatter about the glass's. Springs kept the hot anions from pairing. So fast a quench leaves more disorder than a real glass has, and the composition may really crystallise or unmix. VASP then calculated the cells in r²SCAN+rVV10 at one k-point, without spin. A cell counts as relaxed if no force is over 0.15 eV/Å. A learned potential proposes how the ions follow a strain or a field, and directions in which it slides are pinned. That can leave one cell's modulus a fifth too high. The moduli are Voigt's averages, an upper bound. Neighbours are counted within 1.32 times the cation's usual distance to its three nearest anions, and their means are over the cations. The mean bond length averages each kind of bond's median. The formation energy is from the elements' crystals and molecules, whose runs had their own cutoff and k-meshes, with no correction. The electrons' responses are plain r²SCAN's. The spectrum is of independent electrons on a finer mesh, with the empty bands raised by HSE06's shift. Tauc's line is fitted where α is 30,000 to 200,000 per cm, and no gap is given where it ends well below the cells' lowest transitions. The index is at 633 nm, from ε∞ in a finite field, with that spectrum's dispersion.", "check_against_measurements": {"summary": "Against measurements on dense films and bulk glasses of oxides and oxynitrides, this method's mean error, and its root-mean-square error in a change, were: density 1% low and 5% (45 cases); Young's modulus 18% low and 21% (29 cases); index 1% high and 3% (34 cases); dielectric constant κ 3% low and 37% (76 cases); Tauc gap 13% low and 23% (31 cases, and 1 with no value). Over amorphous materials of all sorts, they were 1% high and 2% for 50 bond lengths, and 1% high and 13% for 53 coordination numbers. No formation energy or thermal conductivity was compared.", "properties": {"density": {"bar": "met", "least_change_taken_as_resolved": "12%"}, "Young's modulus": {"bar": "missed, with an error in a change of 21% (23% among films), against a bar of 11% and 64% for predicting no change", "least_change_taken_as_resolved": "26%"}, "refractive index": {"bar": "missed, with an error in a change of 4.1% among films, against a bar of 3.5% and 19% for predicting no change", "least_change_taken_as_resolved": "7%"}, "dielectric constant κ": {"bar": "missed, with an error in a change of 37% (45% among films), against a bar of 15% and 90% for predicting no change", "least_change_taken_as_resolved": "57%"}, "Tauc gap": {"bar": "missed, with an error in a change of 23%, against a bar of 9% and 39% for predicting no change", "least_change_taken_as_resolved": "26%"}, "mean bond length": {"bar": "missed, with an error in a change of 2.7% among films, against a bar of 2% and 22% for predicting no change", "least_change_taken_as_resolved": "4%"}, "mean coordination number": {"bar": "missed, with an error in a change of 13% (15% among films), against a bar of 10% and 69% for predicting no change", "least_change_taken_as_resolved": "17%"}}}, "known_limit": "In the comparison with measurements, five of nine films with much La or Zr had a calculated κ of 1.6 to 1.8 times the measured one, though two of LaLuO₃ had a third too little. So a rise in κ that comes from adding either may not be real.", "atoms_in_the_cell": {"Hf": 12, "O": 68, "Ta": 8, "Zr": 12}, "density_g_per_cm3": 7.688, "youngs_modulus_gpa": 125.08, "mean_coordination": 6.406, "mean_bond_length_angstrom": 2.094, "formation_energy_ev_per_atom": -3.506, "static_dielectric_constant": 22.039, "refractive_index": 2.156, "tauc_gap_ev": 4.772, "bulk_modulus_gpa": 107.56, "shear_modulus_gpa": 47.88, "electronic_dielectric_constant": 4.483, "hse06_gap_between_levels_at_gamma_ev": 4.55, "failures": [], "structure_from_the_learned_potential": {"cubic_cell_side_angstrom": 10.827, "positions_angstrom": {"Hf": [[2.305, 3.472, 3.091], [10.011, 2.59, 0.693], [5.581, 5.305, 3.52], [8.567, 6.015, 4.341], [2.279, 7.265, 3.529], [8.378, 0.139, 2.055], [5.273, 1.477, 2.933], [6.29, 0.676, 10.239], [0.946, 10.262, 8.031], [8.356, 9.038, 9.737], [5.843, 8.701, 7.63], [9.356, 6.767, 0.81]], "O": [[0.666, 8.31, 4.219], [10.302, 0.682, 1.047], [4.27, 0.47, 10.556], [4.273, 6.92, 3.507], [9.568, 4.204, 4.88], [3.871, 9.203, 7.521], [7.47, 4.489, 8.072], [10.185, 9.175, 8.582], [1.262, 0.074, 3.437], [0.955, 2.868, 10.473], [3.223, 8.796, 4.862], [2.138, 4.097, 7.419], [6.078, 6.898, 8.585], [8.876, 6.984, 9.103], [9.929, 3.695, 7.517], [6.611, 1.622, 4.353], [6.821, 7.038, 3.857], [8.98, 2.837, 9.773], [9.218, 0.802, 3.969], [7.29, 9.873, 3.475], [8.418, 2.304, 1.994], [7.29, 1.006, 8.439], [1.135, 10.535, 5.98], [8.352, 1.855, 6.1], [9.517, 6.616, 2.718], [1.954, 0.874, 8.952], [2.137, 0.347, 0.89], [3.175, 6.448, 8.099], [3.27, 1.788, 3.413], [1.521, 3.525, 5.041], [3.899, 4.268, 4.407], [9.866, 9.56, 2.644], [7.854, 9.052, 7.722], [2.156, 6.365, 5.439], [4.709, 4.381, 7.144], [5.151, 5.094, 10.096], [9.323, 9.45, 5.681], [6.088, 9.371, 9.613], [5.023, 7.108, 6.315], [7.873, 6.736, 6.393], [1.995, 5.508, 2.451], [3.437, 1.627, 6.065], [6.067, 9.565, 5.707], [5.699, 5.879, 1.537], [5.414, 3.438, 2.438], [2.226, 8.685, 1.966], [2.298, 5.213, 10.003], [4.512, 10.495, 3.546], [7.601, 7.862, 0.444], [0.754, 6.689, 0.379], [10.21, 4.761, 0.22], [0.446, 3.442, 2.163], [10.213, 0.814, 8.015], [3.712, 7.707, 10.358], [2.831, 3.387, 1.112], [7.934, 5.322, 0.022], [6.225, 2.613, 10.472], [1.431, 8.241, 7.498], [8.128, 10.725, 10.814], [10.207, 6.521, 5.639], [6.348, 0.628, 1.531], [9.968, 8.663, 0.255], [6.594, 4.765, 5.297], [5.143, 8.67, 1.546], [1.651, 9.241, 10.082], [3.71, 2.863, 9.326], [0.084, 6.015, 8.132], [7.64, 4.555, 3.057]], "Ta": [[8.845, 1.982, 7.954], [3.809, 4.657, 8.904], [1.282, 4.776, 0.73], [3.244, 3.456, 6.041], [6.449, 5.626, 7.012], [3.131, 7.681, 6.553], [2.577, 1.741, 10.451], [10.695, 9.938, 4.373]], "Zr": [[8.35, 2.816, 4.112], [9.224, 4.932, 9.09], [0.324, 4.848, 6.321], [9.583, 7.736, 7.231], [7.673, 10.702, 5.331], [0.566, 9.779, 1.195], [5.506, 8.637, 3.731], [6.561, 4.097, 0.806], [1.749, 7.286, 9.435], [5.728, 7.168, 10.806], [2.834, 0.112, 4.689], [3.574, 9.463, 0.545]]}}, "structure_relaxed_by_dft": {"cubic_cell_side_angstrom": 10.763, "positions_angstrom": {"Hf": [[2.266, 3.439, 3.109], [9.939, 2.567, 0.692], [5.527, 5.256, 3.521], [8.525, 5.972, 4.325], [2.239, 7.225, 3.487], [8.316, 0.107, 2.021], [5.23, 1.436, 2.876], [6.253, 0.7, 10.14], [0.958, 10.226, 7.989], [8.306, 9.022, 9.654], [5.769, 8.67, 7.583], [9.292, 6.768, 0.81]], "O": [[0.647, 8.268, 4.192], [10.255, 0.675, 1.047], [4.244, 0.484, 10.471], [4.228, 6.856, 3.496], [9.545, 4.17, 4.835], [3.79, 9.171, 7.463], [7.433, 4.424, 8.02], [10.111, 9.17, 8.504], [1.272, 0.09, 3.414], [0.936, 2.899, 10.417], [3.172, 8.715, 4.819], [2.151, 4.067, 7.401], [6.049, 6.854, 8.521], [8.817, 6.976, 9.032], [9.878, 3.695, 7.476], [6.558, 1.571, 4.299], [6.786, 6.98, 3.838], [8.9, 2.843, 9.724], [9.172, 0.785, 3.925], [7.254, 9.79, 3.478], [8.317, 2.292, 1.948], [7.201, 1.014, 8.326], [1.118, 10.49, 5.944], [8.298, 1.868, 6.04], [9.494, 6.57, 2.71], [1.893, 0.921, 8.93], [2.168, 0.336, 0.914], [3.159, 6.403, 8.047], [3.275, 1.79, 3.478], [1.512, 3.433, 5.049], [3.862, 4.247, 4.411], [9.804, 9.476, 2.604], [7.775, 9.026, 7.634], [2.104, 6.286, 5.409], [4.72, 4.335, 7.102], [5.153, 5.047, 10.048], [9.268, 9.393, 5.644], [6.034, 9.333, 9.553], [4.988, 7.068, 6.266], [7.826, 6.705, 6.344], [1.991, 5.446, 2.444], [3.481, 1.545, 6.106], [5.953, 9.552, 5.675], [5.667, 5.818, 1.553], [5.364, 3.403, 2.442], [2.221, 8.597, 1.936], [2.317, 5.188, 9.99], [4.444, 10.401, 3.452], [7.563, 7.885, 0.468], [0.732, 6.662, 0.387], [10.106, 4.752, 0.246], [0.416, 3.411, 2.169], [10.15, 0.846, 7.95], [3.706, 7.643, 10.287], [2.811, 3.299, 1.126], [7.847, 5.38, 0.005], [6.193, 2.614, 10.446], [1.384, 8.185, 7.429], [8.118, 10.73, 10.694], [10.154, 6.482, 5.609], [6.305, 0.538, 1.491], [9.914, 8.637, 0.209], [6.615, 4.704, 5.248], [5.133, 8.575, 1.544], [1.656, 9.202, 9.994], [3.722, 2.828, 9.262], [0.123, 5.986, 8.125], [7.607, 4.523, 3.001]], "Ta": [[8.777, 2.012, 7.899], [3.803, 4.633, 8.866], [1.247, 4.743, 0.735], [3.254, 3.38, 6.037], [6.417, 5.58, 6.973], [3.079, 7.62, 6.495], [2.59, 1.752, 10.428], [10.622, 9.916, 4.332]], "Zr": [[8.295, 2.802, 4.087], [9.177, 4.935, 9.039], [0.358, 4.822, 6.274], [9.54, 7.731, 7.162], [7.602, 10.639, 5.336], [0.583, 9.721, 1.165], [5.478, 8.566, 3.697], [6.6, 4.062, 0.871], [1.719, 7.227, 9.371], [5.724, 7.085, 10.748], [2.841, 0.103, 4.693], [3.59, 9.399, 0.534]]}}, "run_times": ["melt and quench on the learned potential PET-MAD-S 1.6 (with VASP's single points, to correct its pressure), 6 runs (97 to 100 atoms): 5,055 to 9,411 s each on 4 vCPUs (AMD EPYC).", "r²SCAN+rVV10 relaxation in VASP, 6 runs (97 to 100 atoms): 232 to 2,013 s each on 16 vCPUs (AMD EPYC, Intel Xeon).", "r²SCAN response to a field in VASP, 4 runs (97 to 100 atoms): 1,619 to 1,820 s each on 16 vCPUs (AMD EPYC).", "r²SCAN+rVV10 force constants in VASP, 4 runs (97 to 100 atoms): 582 to 664 s each on 16 vCPUs (AMD EPYC, Intel Xeon).", "r²SCAN+rVV10 elastic constants in VASP, 6 runs (97 to 100 atoms): 553 to 1,333 s each on 16 vCPUs (AMD EPYC).", "HSE06 levels in VASP, 4 runs (97 to 100 atoms): 284 to 417 s each on 16 vCPUs (AMD EPYC).", "r²SCAN optical spectrum in VASP, 4 runs (97 to 100 atoms): 397 to 1,134 s each on 16 vCPUs (AMD EPYC)."]}